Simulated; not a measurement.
{"formula": "NaEuPO4", "space_group": "Cmcm", "property": "magnetocrystalline anisotropy and orbital moments", "method": {"name": "r²SCAN with spin–orbit coupling, by second variation with a local stand-in for r²SCAN's exchange–correlation kernel in the spins' response", "program": "dft", "known_error": "On insulators of Gd and Eu in our tests, the results that passed our checks missed the measured anisotropy by up to 0.4 meV for each such atom."}, "notes": ["These values belong to the calculated collinear order, which may well not be the real one, and another order would have others.", "The finest k-mesh has 720 points, with 114 empty bands and a smearing of 0.05 eV.", "The remaining notes are on the crystal's structure and ground state.", "r²SCAN can make the volume of a compound of divalent Eu 5% too small.", "r²SCAN puts europium's filled 4f states too high, so the real gap may be much wider than r²SCAN's.", "r²SCAN can choose the wrong magnetic order, or give one to a crystal that really has none."], "caution": "Some of these results are doubtful; see the notes after them.", "structure": {"cell": {"a": 5.823, "b": 9.228, "c": 7.28}, "sites": [["Na", "4c", 0, 0.3225, 0.25], ["Eu", "4a", 0, 0, 0], ["P", "4c", 0, 0.6464, 0.25], ["O", "8f", 0, 0.2606, 0.5758], ["O", "8g", 0.2154, 0.5455, 0.25]], "relaxed_in": "r²SCAN", "starting_structure": "a calculated one from the Open Quantum Materials Database"}, "values": {"anisotropy_constant_MJ_per_m3": null}, "ground_state": {"method": "r²SCAN", "program": "dft", "energy_above_hull_meV_per_atom": 58, "magnetic_order": "ferromagnetic", "kind_of_order_is_decided_in_this_method": false}, "notes_on_the_results": {"notes": ["None of the figures below is given as a value, since it is an oxide, a chalcogenide or a halide of Eu with under 0.5 eV of gap in r²SCAN, which is often false, as semilocal functionals put Eu's filled f levels too high, and then spoils the anisotropy.", "Spin–orbit coupling is added to the collinear state by second variation. In r²SCAN the spin moments within atomic spheres are Eu 6.75 μB. The net spin moment gives μ₀M = 0.83 T. Without spin–orbit coupling, and on a rough k-mesh, the gap is about 0.3 eV.", "The easiest direction comes out as b. Spins along a cost 0.132 meV per magnetic atom more, and along c, the hardest, 0.751. The barrier between the first two is K = 0.217 MJ/m³, to within about 0.012 from the k-points and their smearing.", "Orbital moments within atomic spheres, in second variation, with the spins along b and then along a, and positive where parallel to the atom's spin: Eu −0.021 and −0.018 μB.", "Nor is the anisotropy settled, since in the self-consistent runs with spin–orbit coupling it has next to no gap.", "The remaining notes are on the crystal's structure and ground state.", "Another structure of this formula, one built by analogy with a form of NaSrPO₄, in space group Pnma, lies 40 meV per atom below the crystal.", "The magnetic order is undecided, since the lowest states are too close to rank with confidence.", "The gap depends on the order: in r²SCAN and on the same k-points, another state, with opposed spins and no net moment, has a gap that is 0.11 eV wider."]}, "run_times": {"this_property": ["r²SCAN single point with force-theorem magnetic anisotropy (14 atoms, 90 k-points, spin-polarised): 82 s on 4 vCPUs (Intel Xeon).", "r²SCAN single point with force-theorem magnetic anisotropy (14 atoms, 90 k-points, 720-point k-mesh for the non-self-consistent bands, spin-polarised): 65 s on 16 vCPUs (Intel Xeon).", "pymatgen, Ewald sums of magnetic dipoles: 1 s on 4 vCPUs (AMD EPYC).", "r²SCAN+SOC single point, 2 runs (14 atoms, 90 k-points): 50 to 65 s each on 16 vCPUs (Intel Xeon).", "Together these used 54 vCPU-minutes."]}}